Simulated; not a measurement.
{"series": "Core levels after adsorption of the methylaluminium chlorides on bare C54-TiSi₂(001)", "what_changes": "the number of Cl", "about": "These values are gathered from the members' own records, and the series may have further members that aren't given here. A pair of members is compared in the methods that have both. The methods disagree on it if two put it in opposite orders, each by more than any stated margin, and it's otherwise too close to tell if one is within that margin. Signs are counted likewise. A percentage is null where the mean size is within the margin. Agreement between methods doesn't show that they're right.", "quantities": [{"quantity": "Al 2p3/2 binding energy from the Fermi level, in eV", "methods_and_checks": ["Plane-wave PAW DFT in VASP 6.6.1, as the difference of total energies with and without a core hole, corrected on a surface for the hole's periodic images. Each functional takes the same structure, which r²SCAN+rVV10 in our DFT code relaxed, mostly from a learned potential's proposal. Each element's binding energies are tied to one measured line, so the functionals' agreement on their size shows little, and it's their changes between members that test them. The runs have a frozen core, and on our test molecules r²SCAN's 2p shifts of Al, Si, P and S were on average 6 to 7% larger than all-electron PySCF's, by up to 0.6 eV, and some metals' were off by as large a share or more. A small shift whose initial- and final-state parts nearly cancel can be off by a larger one. A member with unlike atoms of an element gives the sort that its note names. Unless the quantity names an element, that atom can be of another element from one member to the next, as the one that binds comes first. Outside metals each face has its own zero, its vacuum level, so a change of binding energy between faces includes that of their potentials, and spectra wouldn't show it as it stands. Members can differ in their site and coverage, and their own records have the known errors."], "members": [{"member": "AlMe3", "note": "2p3/2 of Al in AlMe3, bonded to 3 C, and to Si and 2 Ti of the surface; its sort is unchecked against measurements", "r²SCAN": 73.52, "RPBE": 73.48, "PBEsol": 73.43}, {"member": "AlMe2Cl", "note": "2p3/2 of Al in AlMe2Cl, bonded to 2 C and Cl, and to Si and Ti of the surface; its sort is unchecked against measurements", "r²SCAN": 73.39, "RPBE": 73.36, "PBEsol": 73.31}, {"member": "AlCl3", "note": "2p3/2 of Al in AlCl3, bonded to 3 Cl, and to 2 Si and 2 Ti of the surface; its sort is unchecked against measurements", "r²SCAN": 74.37, "RPBE": 74.28, "PBEsol": 74.23}], "agreement": {"margin": 0.1, "all methods": {"on_each_member's_sign": {"agree": 3, "disagree": 0}, "on_each_pair's_order": {"agree": 3, "disagree": 0}}, "RPBE against r²SCAN": {"on_each_member's_sign": {"agree": 3, "disagree": 0}, "on_each_pair's_order": {"agree": 3, "disagree": 0}, "mean_difference": -0.0533, "mean_absolute_difference_as_percent_of_the_mean_size": 0.1, "mean_absolute_difference_in_changes_between_members_as_percent_of_their_mean_size": 6.1}, "PBEsol against r²SCAN": {"on_each_member's_sign": {"agree": 3, "disagree": 0}, "on_each_pair's_order": {"agree": 3, "disagree": 0}, "mean_difference": -0.103, "mean_absolute_difference_as_percent_of_the_mean_size": 0.1, "mean_absolute_difference_in_changes_between_members_as_percent_of_their_mean_size": 6.1}}}, {"quantity": "shift of the named atom's line from the free molecule's, in eV", "methods_and_checks": ["Plane-wave PAW DFT in VASP 6.6.1, as the difference of total energies with and without a core hole, corrected on a surface for the hole's periodic images. Each functional takes the same structure, which r²SCAN+rVV10 in our DFT code relaxed, mostly from a learned potential's proposal. Each element's binding energies are tied to one measured line, so the functionals' agreement on their size shows little, and it's their changes between members that test them. The runs have a frozen core, and on our test molecules r²SCAN's 2p shifts of Al, Si, P and S were on average 6 to 7% larger than all-electron PySCF's, by up to 0.6 eV, and some metals' were off by as large a share or more. A small shift whose initial- and final-state parts nearly cancel can be off by a larger one. A member with unlike atoms of an element gives the sort that its note names. Unless the quantity names an element, that atom can be of another element from one member to the next, as the one that binds comes first. Outside metals each face has its own zero, its vacuum level, so a change of binding energy between faces includes that of their potentials, and spectra wouldn't show it as it stands. Members can differ in their site and coverage, and their own records have the known errors."], "members": [{"member": "AlMe3", "note": "2p3/2 of Al in AlMe3, bonded to 3 C, and to Si and 2 Ti of the surface; counted from free AlMe3's Al bonded to 3 C; its sort is unchecked against measurements", "r²SCAN": -2.06, "RPBE": -2.14, "PBEsol": -2.05}, {"member": "AlMe2Cl", "note": "2p3/2 of Al in AlMe2Cl, bonded to 2 C and Cl, and to Si and Ti of the surface; counted from free AlMe2Cl's Al bonded to 2 C and Cl; its sort is unchecked against measurements", "r²SCAN": -3.3, "RPBE": -3.31, "PBEsol": -3.21}, {"member": "AlCl3", "note": "2p3/2 of Al in AlCl3, bonded to 3 Cl, and to 2 Si and 2 Ti of the surface; counted from free AlCl3's Al bonded to 3 Cl; its sort is unchecked against measurements", "r²SCAN": -4.51, "RPBE": -4.45, "PBEsol": -4.34}], "agreement": {"margin": 0.1, "all methods": {"on_each_member's_sign": {"agree": 3, "disagree": 0}, "on_each_pair's_order": {"agree": 3, "disagree": 0}}, "RPBE against r²SCAN": {"on_each_member's_sign": {"agree": 3, "disagree": 0}, "on_each_pair's_order": {"agree": 3, "disagree": 0}, "mean_difference": -0.01, "mean_absolute_difference_as_percent_of_the_mean_size": 1.5, "mean_absolute_difference_in_changes_between_members_as_percent_of_their_mean_size": 5.7}, "PBEsol against r²SCAN": {"on_each_member's_sign": {"agree": 3, "disagree": 0}, "on_each_pair's_order": {"agree": 3, "disagree": 0}, "mean_difference": 0.09, "mean_absolute_difference_as_percent_of_the_mean_size": 2.7, "mean_absolute_difference_in_changes_between_members_as_percent_of_their_mean_size": 6.5}}}, {"quantity": "C 1s binding energy from the Fermi level, in eV", "methods_and_checks": ["Plane-wave PAW DFT in VASP 6.6.1, as the difference of total energies with and without a core hole, corrected on a surface for the hole's periodic images. Each functional takes the same structure, which r²SCAN+rVV10 in our DFT code relaxed, mostly from a learned potential's proposal. Each element's binding energies are tied to one measured line, so the functionals' agreement on their size shows little, and it's their changes between members that test them. The runs have a frozen core, and on our test molecules r²SCAN's 2p shifts of Al, Si, P and S were on average 6 to 7% larger than all-electron PySCF's, by up to 0.6 eV, and some metals' were off by as large a share or more. A small shift whose initial- and final-state parts nearly cancel can be off by a larger one. A member with unlike atoms of an element gives the sort that its note names. Unless the quantity names an element, that atom can be of another element from one member to the next, as the one that binds comes first. Outside metals each face has its own zero, its vacuum level, so a change of binding energy between faces includes that of their potentials, and spectra wouldn't show it as it stands. Members can differ in their site and coverage, and their own records have the known errors."], "members": [{"member": "AlMe3", "note": "1s of C in AlMe3, bonded to 3 H and Al, and to Ti of the surface; its sort is unchecked against measurements", "r²SCAN": 284.1, "RPBE": 284.1, "PBEsol": 284.16}, {"member": "AlMe2Cl", "note": "1s of C in AlMe2Cl, bonded to 3 H and Al, and to Ti of the surface; its sort is unchecked against measurements", "r²SCAN": 284.15, "RPBE": 284.14, "PBEsol": 284.18}], "agreement": {"margin": 0.1, "all methods": {"on_each_member's_sign": {"agree": 2, "disagree": 0}, "on_each_pair's_order": {"agree": 0, "disagree": 0, "too_close_to_tell": 1}}, "RPBE against r²SCAN": {"on_each_member's_sign": {"agree": 2, "disagree": 0}, "on_each_pair's_order": {"agree": 0, "disagree": 0, "too_close_to_tell": 1}, "mean_difference": -0.005, "mean_absolute_difference_as_percent_of_the_mean_size": 0.0, "mean_absolute_difference_in_changes_between_members_as_percent_of_their_mean_size": null}, "PBEsol against r²SCAN": {"on_each_member's_sign": {"agree": 2, "disagree": 0}, "on_each_pair's_order": {"agree": 0, "disagree": 0, "too_close_to_tell": 1}, "mean_difference": 0.045, "mean_absolute_difference_as_percent_of_the_mean_size": 0.0, "mean_absolute_difference_in_changes_between_members_as_percent_of_their_mean_size": null}}}, {"quantity": "shift from the substrate's own line, of a surface atom that the species has changed, in eV", "methods_and_checks": ["Plane-wave PAW DFT in VASP 6.6.1, as the difference of total energies with and without a core hole, corrected on a surface for the hole's periodic images. Each functional takes the same structure, which r²SCAN+rVV10 in our DFT code relaxed, mostly from a learned potential's proposal. Each element's binding energies are tied to one measured line, so the functionals' agreement on their size shows little, and it's their changes between members that test them. The runs have a frozen core, and on our test molecules r²SCAN's 2p shifts of Al, Si, P and S were on average 6 to 7% larger than all-electron PySCF's, by up to 0.6 eV, and some metals' were off by as large a share or more. A small shift whose initial- and final-state parts nearly cancel can be off by a larger one. A member with unlike atoms of an element gives the sort that its note names. Unless the quantity names an element, that atom can be of another element from one member to the next, as the one that binds comes first. Outside metals each face has its own zero, its vacuum level, so a change of binding energy between faces includes that of their potentials, and spectra wouldn't show it as it stands. Members can differ in their site and coverage, and their own records have the known errors."], "members": [{"member": "AlMe3", "note": "2p3/2 of surface Ti bonded to 7 Si, and to C of the species; its sort is unchecked against measurements", "r²SCAN": 0.74, "RPBE": 0.67, "PBEsol": 0.67}, {"member": "AlMe2Cl", "note": "2p3/2 of surface Ti bonded to H and 7 Si, and to C and Al of the species; its sort is unchecked against measurements", "r²SCAN": 0.72, "RPBE": 0.65, "PBEsol": 0.65}, {"member": "AlCl3", "note": "2p3/2 of surface Ti bonded to 7 Si, and to Cl and Al of the species; its sort is unchecked against measurements", "r²SCAN": 0.64, "RPBE": 0.58, "PBEsol": 0.59}], "agreement": {"margin": 0.1, "all methods": {"on_each_member's_sign": {"agree": 3, "disagree": 0}, "on_each_pair's_order": {"agree": 0, "disagree": 0, "too_close_to_tell": 3}}, "RPBE against r²SCAN": {"on_each_member's_sign": {"agree": 3, "disagree": 0}, "on_each_pair's_order": {"agree": 0, "disagree": 0, "too_close_to_tell": 3}, "mean_difference": -0.0667, "mean_absolute_difference_as_percent_of_the_mean_size": 9.5, "mean_absolute_difference_in_changes_between_members_as_percent_of_their_mean_size": null}, "PBEsol against r²SCAN": {"on_each_member's_sign": {"agree": 3, "disagree": 0}, "on_each_pair's_order": {"agree": 0, "disagree": 0, "too_close_to_tell": 3}, "mean_difference": -0.0633, "mean_absolute_difference_as_percent_of_the_mean_size": 9.0, "mean_absolute_difference_in_changes_between_members_as_percent_of_their_mean_size": null}}}, {"quantity": "Cl 2p3/2 binding energy from the Fermi level, in eV", "methods_and_checks": ["Plane-wave PAW DFT in VASP 6.6.1, as the difference of total energies with and without a core hole, corrected on a surface for the hole's periodic images. Each functional takes the same structure, which r²SCAN+rVV10 in our DFT code relaxed, mostly from a learned potential's proposal. Each element's binding energies are tied to one measured line, so the functionals' agreement on their size shows little, and it's their changes between members that test them. The runs have a frozen core, and on our test molecules r²SCAN's 2p shifts of Al, Si, P and S were on average 6 to 7% larger than all-electron PySCF's, by up to 0.6 eV, and some metals' were off by as large a share or more. A small shift whose initial- and final-state parts nearly cancel can be off by a larger one. A member with unlike atoms of an element gives the sort that its note names. Unless the quantity names an element, that atom can be of another element from one member to the next, as the one that binds comes first. Outside metals each face has its own zero, its vacuum level, so a change of binding energy between faces includes that of their potentials, and spectra wouldn't show it as it stands. Members can differ in their site and coverage, and their own records have the known errors."], "members": [{"member": "AlMe2Cl", "note": "2p3/2 of Cl in AlMe2Cl, bonded to Al, and to Ti of the surface; its sort is unchecked against measurements", "r²SCAN": 199.44, "RPBE": 199.4, "PBEsol": 199.43}, {"member": "AlCl3", "note": "2p3/2 of Cl in AlCl3, bonded to Al, and to Ti of the surface; its sort is unchecked against measurements", "r²SCAN": 199.28, "RPBE": 199.25, "PBEsol": 199.3}], "agreement": {"margin": 0.1, "all methods": {"on_each_member's_sign": {"agree": 2, "disagree": 0}, "on_each_pair's_order": {"agree": 1, "disagree": 0}}, "RPBE against r²SCAN": {"on_each_member's_sign": {"agree": 2, "disagree": 0}, "on_each_pair's_order": {"agree": 1, "disagree": 0}, "mean_difference": -0.035, "mean_absolute_difference_as_percent_of_the_mean_size": 0.0, "mean_absolute_difference_in_changes_between_members_as_percent_of_their_mean_size": 6.2}, "PBEsol against r²SCAN": {"on_each_member's_sign": {"agree": 2, "disagree": 0}, "on_each_pair's_order": {"agree": 1, "disagree": 0}, "mean_difference": 0.005, "mean_absolute_difference_as_percent_of_the_mean_size": 0.0, "mean_absolute_difference_in_changes_between_members_as_percent_of_their_mean_size": 18.8}}}]}